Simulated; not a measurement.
{"formula": "Sc6GaTe3S2", "space_group": "C2/m", "property": "relaxed structure and formation energy", "method": {"name": "r²SCAN", "program": "dft", "known_error": "On compounds other than oxides and halides in our tests, it missed measured formation enthalpies by 0.06 eV per atom and volumes by 1.6% on average. Its competing phases and elements may have used any of our builds. Put on one zero, their energies agreed within 0.13 meV per atom in nine of ten, but about one magnetic run in fifty ended in another state."}, "notes": ["A learned potential took the relaxation's first steps, and DFT finished it. No distortion of lower symmetry was looked for, except any that an order of spins or orbitals brings, so the crystal may be unstable against one.", "The values with spin–orbit coupling rest on a further run, with no atom moved. All the others leave it out.", "The hull is built from a list of measured and predicted phases of these elements, in the same method. Most of those were relaxed by a learned potential and then loosely by DFT, which in a few left the potential's cell as it was.", "In our tests the cohesive energies of 22 transition metals missed by 0.4 eV per atom on average, and a compound carries its elements' errors in proportion.", "The states at the Fermi level are averaged over about 0.1 eV.", "A label such as Sc1 counts that element's sites, in the structure's order.", "Our list of phases has no other structure of this formula, so none was compared."], "structure": {"cell": {"a": 6.794, "b": 11.751, "c": 7.005, "beta": 108.82}, "sites": [["Sc", "4i", 0.2642, 0, 0.7911], ["Sc", "8j", 0.2366, 0.1668, 0.2107], ["Ga", "2a", 0, 0, 0], ["Te", "2d", 0, 0.5, 0.5], ["Te", "4h", 0, 0.1661, 0.5], ["S", "4g", 0, 0.3333, 0]], "relaxed_in": "r²SCAN", "before_relaxation": {"source": "a calculated one from the Alexandria database", "space_group": "C2/m", "cell": {"a": 6.794, "b": 11.748, "c": 7.026, "beta": 108.74}, "sites": [["Sc", "4i", 0.2676, 0, 0.7921], ["Sc", "8j", 0.2381, 0.1683, 0.2106], ["Ga", "2a", 0, 0, 0], ["Te", "2d", 0, 0.5, 0.5], ["Te", "4h", 0, 0.1649, 0.5], ["S", "4g", 0, 0.3331, 0]]}}, "values": {"formation_energy_eV_per_atom": -1.473, "energy_above_hull_meV_per_atom": 44, "cohesive_energy_eV_per_atom": 4.78, "band_gap_eV": 0.0, "states_at_fermi_level_per_eV_per_atom": 0.48, "unenhanced_sommerfeld_coefficient_mJ_per_K2_per_mol_of_atoms": 1.12, "density_g_per_cm3": 4.93, "volume_Å3_per_atom": 22.06, "magnetic_order": "none", "formation_energy_with_spin_orbit_eV_per_atom": -1.468, "band_gap_with_spin_orbit_eV": 0.0, "states_at_fermi_level_with_spin_orbit_per_eV_per_atom": 0.48, "dimensions_of_bonding": 3, "is_polar": false, "nearest_neighbours_Å": {"Sc–S": 2.65, "Sc–Ga": 2.66, "Sc–Te": 2.97}, "neighbours": {"Sc1": "2 S at 2.65 Å, 1 Ga at 2.66 Å, 3 Te at 2.97 Å and 3 Sc (1 at 3.57 and 2 at 3.59 Å)", "Sc2": "2 S at 2.66 Å, 1 Ga at 2.66 Å, 3 Te at 2.97 Å and 3 Sc (2 at 3.59 and 1 at 3.60 Å)", "Ga": "6 Sc at 2.66 Å [octahedron, angles 85 to 95°]", "Te1": "6 Sc at 2.97 Å", "Te2": "6 Sc at 2.97 Å", "S": "6 Sc (2 at 2.65 and 4 at 2.66 Å)"}, "lowest_mixture_of_other_formulas": [{"formula": "Sc2TeS", "space_group": "P6_3/mmc", "share_of_atoms": 0.467, "formation_energy_eV_per_atom": -1.759, "structure_is_by_analogy": true}, {"formula": "Sc2GaS", "space_group": "Cmcm", "share_of_atoms": 0.2, "formation_energy_eV_per_atom": -1.424, "structure_is_from": "Alexandria"}, {"formula": "Sc5Te6", "space_group": "P-3m1", "share_of_atoms": 0.183, "formation_energy_eV_per_atom": -1.433, "structure_is_by_analogy": true}, {"formula": "Sc5Ga2Te2", "space_group": "Cmce", "share_of_atoms": 0.15, "formation_energy_eV_per_atom": -0.989, "structure_is_from": "Alexandria"}], "energy_above_that_mixture_meV_per_atom": 44}, "notes_on_the_results": {"notes": ["Through its 3 Te and 2 S, each Sc shares edges with 8 Sc, and corners with 9 Sc (Sc–S/Te–Sc 83 to 180°). That count leaves out Ga.", "The formation energy is relative to hcp Sc (ferromagnetic in r²SCAN, unlike the real metal; the moments lower that metal by about 40 meV per Sc atom), α-Ga, trigonal Te and orthorhombic S₈.", "No lower state came from starting with parallel spins."]}, "run_times": {"relaxation_and_ground_state": ["The learned potential PET-MAD, first guess at the structure, which DFT may not use (12 atoms): 14 s on 4 vCPUs (AMD EPYC).", "r²SCAN single point, 2 runs (12 atoms): 15 s (135 k-points, light settings) and 23 s (32 k-points, spin-polarised) on 4 vCPUs (AMD EPYC).", "r²SCAN single point, 3 runs (12 atoms): from 10 s (135 k-points, spin-polarised, light settings) to 13 s (360 k-points) on 16 vCPUs (AMD EPYC), summing to 34 s.", "r²SCAN relaxation (12 atoms, 160 k-points, 5 steps): 14 s on 16 vCPUs (AMD EPYC).", "r²SCAN single point with band energies (12 atoms, 192 k-points, bands at 244 k-points): 23 s on 16 vCPUs (AMD EPYC).", "r²SCAN single point with density of states (12 atoms, 84 k-points, 672-point k-mesh for the density of states): 16 s on 16 vCPUs (AMD EPYC).", "r²SCAN+SOC single point with density of states (12 atoms, 84 k-points, 672-point k-mesh for the density of states): 69 s on 16 vCPUs (AMD EPYC).", "Together these used 45 vCPU-minutes."]}}